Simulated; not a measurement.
{"title": "The residual resistivity of Ru (hcp) with Re on sites of Ru, 6.2 for each 100 of all its sites", "composition, at.%": {"Ru": 93.8, "Re": 6.2}, "the perfect crystal": "Ru (hcp), P6_3/mmc (194)", "series": ["The residual resistivity of Ru (hcp) with Re on sites of Ru", "The residual resistivity of Ru (hcp) with defects, about 6 for each 100 of all the crystal's sites", "The residual resistivity of metals with Re on sites of the host, about 6 for each 100 of all the crystal's sites"], "method": "The Kubo–Greenwood formula, summed by our own script on the levels and velocities of plane-wave PAW DFT in VASP 6.6.1, in r²SCAN, PBEsol and LDA, all on structures that PBEsol relaxed at 400 eV on 2×2×2 k-points. Each method has one self-consistent run on each cell, on 8 other inequivalent k-points, at 400 eV, with a Gaussian smearing of 0.1 eV and the PBE PAW datasets Ru and Re. The runs have no spin, and no moments were tried. A periodic cell conducts perfectly by itself, so each one's conductivity, as a mean over directions, was summed with an added scattering rate η of 0.1 to 0.5 eV (a Lorentzian's half width), and fitted to 1/(ρ + aη) + cη. The result is the cells' mean ρ, and the extrapolation is our own. The atoms are at rest, so it leaves out phonons, as well as grain boundaries, surfaces, spin–orbit coupling and localisation beyond the cell.", "structures found by": "Three supercells of different shapes each had 192 Ru sites. In each, 12 random Ru atoms were replaced by Re. Each cell was shaken and relaxed on the learned potential PET-MAD, and PBEsol then relaxed its atoms and its cell. The disorder is frozen in, and wasn't annealed. We didn't calculate whether the crystal would hold so much, or would hold it in this form, so a real film may instead have other defects, clusters or a second phase.", "our tests": "We compared about 680 of our results with about 3 defects for each 100 sites, in PBEsol, with the dilute limit by another method and program, which they needn't match exactly. In hosts with ample carriers, about 530 defects with no spin gave a median of 0.99 times that limit, with four fifths between 0.78 and 1.22 times, and all between 0.3 and 2.5. Another 70 weak scatterers, whose limit is under 5 µΩ·cm, gave 0.8 to 2.3 times, and 34 that were run with spin 0.2 to 1.9. In semimetals and other hosts with few carriers, 46 gave 0.1 to 3.3 times. That leaves out the cases that we call unresolved and ten whose guests lay in another place, and no larger amount was compared. The functionals share these errors, so their spread is no bound on them.", "lab check": "This method narrowly passed its lab check on crystals. r²SCAN (or PBEsol, for three with moments) was off by a factor of 1.32 on average, where our limit for passing is 1.35, against the measured residual resistivities of 21 crystals with 2 to 26% of vacancies or solutes. It gave 0.6 to 1.3 times the measured value, but 3.5 times for one nitride whose perfect crystal is unstable. It put in the right order all ten pairs that differ only in amount, and whose measured values differ by over 20%. None had interstitials or exchanged atoms, and none was of NiAl, TiN, Ru, Mo, Rh or Ir.", "results": {"r²SCAN": {"the residual resistivity, in µΩ·cm": 3.7, "the same from each cell alone, µΩ·cm": [3.4, 4.1, 3.4], "the same from η of 0.2 to 0.6 eV, µΩ·cm": 4.1, "the same for the perfect crystal, which should give zero, µΩ·cm": 0.3, "states at the Fermi level, per eV and atom": 0.78, "the perfect crystal's states there": 0.83}, "PBEsol": {"the residual resistivity, in µΩ·cm": 3.5, "the same from each cell alone, µΩ·cm": [3.2, 4.0, 3.3], "the same from η of 0.2 to 0.6 eV, µΩ·cm": 3.9, "the same for the perfect crystal, which should give zero, µΩ·cm": 0.3, "states at the Fermi level, per eV and atom": 0.82, "the perfect crystal's states there": 0.85}, "LDA": {"the residual resistivity, in µΩ·cm": 3.5, "the same from each cell alone, µΩ·cm": [3.4, 3.9, 3.3], "the same from η of 0.2 to 0.6 eV, µΩ·cm": 3.9, "the same for the perfect crystal, which should give zero, µΩ·cm": 0.3, "states at the Fermi level, per eV and atom": 0.81, "the perfect crystal's states there": 0.86}}, "the methods' range, as % of their mean": 6, "the resistivity over the number of defects for each 100 of all the sites, µΩ·cm": {"r²SCAN": 0.59, "PBEsol": 0.56, "LDA": 0.56}, "each element's rough share of the states at the Fermi level within the atoms' spheres, in r²SCAN, %": {"Ru": 96, "Re": 5}, "the relaxed cells, in PBEsol": {"density, g/cm³": 13.3, "the perfect crystal's density, g/cm³": 12.7, "swelling over the perfect crystal with as many sites, % by volume (unsure by 0.5 points or more)": 0.5, "the largest principal strain of any cell against the perfect crystal, at equal volumes, % (unsure by up to 2 points)": 0.1, "rms move of the atoms from their sites, Å": 0.01, "shortest and typical distance from an atom of the first element to the nearest of the second, Å": {"Re–Re": [2.64, 3.59], "Re–Ru": [2.61, 2.63], "Ru–Ru": [2.61, 2.62]}}, "the first cell": {"vectors, Å": [[5.384, -9.326, -8.488], [10.768, 0.0, 8.487], [-5.384, -9.325, 8.488]], "atoms, Å": [["Ru", 1.34, -14.76, 1.05], ["Ru", 2.69, -15.55, 3.17], ["Ru", -0.01, -12.43, 1.06], ["Ru", 1.35, -13.21, 3.18], ["Ru", 1.34, -13.2, 7.43], ["Ru", -1.35, -10.1, 5.3], ["Ru", 0.0, -10.88, 7.42], ["Ru", -2.7, -7.77, 5.3], ["Ru", -1.34, -8.55, 7.43], ["Ru", 2.69, -17.11, 1.06], ["Ru", 4.04, -17.87, 3.19], ["Ru", 4.04, -14.77, 5.3], ["Ru", 5.39, -15.53, 7.43], ["Ru", 2.69, -12.43, 1.06], ["Ru", 4.03, -13.21, 3.19], ["Ru", 2.7, -12.42, 5.31], ["Ru", 4.04, -13.22, 7.42], ["Ru", 1.35, -10.11, 1.06], ["Ru", 2.69, -10.88, 3.19], ["Ru", 1.35, -10.1, 5.3], ["Ru", 2.69, -10.87, 7.43], ["Ru", 1.34, -10.1, 9.55], ["Ru", 2.69, -10.87, 11.67], ["Ru", 0.0, -7.77, 1.06], ["Ru", 1.35, -8.55, 3.18], ["Ru", 0.0, -7.77, 5.3], ["Ru", 1.34, -8.55, 7.42], ["Ru", 0.0, -7.77, 9.55], ["Ru", 1.35, -8.55, 11.67], ["Ru", -1.34, -5.44, 5.3], ["Ru", 0.0, -6.22, 7.43], ["Ru", 4.04, -14.77, 1.06], ["Ru", 5.38, -15.54, 3.19], ["Ru", 2.69, -12.43, -3.19], ["Ru", 4.03, -13.21, -1.07], ["Ru", 6.73, -14.77, 5.31], ["Ru", 8.07, -15.54, 7.43], ["Ru", 6.74, -13.21, 3.19], ["Ru", 5.39, -12.44, 5.3], ["Ru", 6.73, -13.2, 7.43], ["Ru", 5.38, -12.44, 9.55], ["Ru", 6.73, -13.2, 11.66], ["Ru", 4.03, -10.1, -3.19], ["Ru", 4.02, -10.1, 1.06], ["Ru", 5.38, -10.87, 3.18], ["Ru", 4.04, -10.1, 5.32], ["Ru", 5.38, -10.88, 7.43], ["Ru", 5.39, -10.88, 11.67], ["Ru", 2.69, -7.77, -3.19], ["Ru", 4.03, -8.55, -1.06], ["Ru", 2.69, -7.76, 1.07], ["Ru", 4.04, -8.55, 3.2], ["Ru", 2.69, -7.77, 5.3], ["Ru", 4.04, -8.55, 7.43], ["Ru", 2.69, -7.78, 9.55], ["Ru", 4.04, -8.54, 11.67], ["Ru", 8.07, -17.1, 5.31], ["Ru", 9.43, -17.87, 7.43], ["Ru", 1.35, -5.44, 1.06], ["Ru", 2.69, -6.21, 3.2], ["Ru", 1.34, -5.45, 5.3], ["Ru", 2.7, -6.22, 7.43], ["Ru", 6.72, -14.78, 1.06], ["Ru", 8.07, -15.55, 3.18], ["Ru", 0.01, -3.11, 1.06], ["Ru", 1.34, -3.89, 3.18], ["Ru", 5.39, -12.44, -3.18], ["Ru", 6.74, -13.22, -1.06], ["Ru", 9.42, -14.77, 9.54], ["Ru", 0.0, -15.54, 3.19], ["Ru", 8.08, -12.44, 5.31], ["Ru", 9.42, -13.22, 7.43], ["Ru", 8.08, -12.43, 9.54], ["Ru", -1.35, -13.21, 3.18], ["Ru", 6.74, -10.09, 1.07], ["Ru", 8.07, -10.89, 3.2], ["Ru", 6.73, -10.1, 5.31], ["Ru", 8.08, -10.88, 7.43], ["Ru", 6.73, -10.1, 9.55], ["Ru", 8.07, -10.88, 11.67], ["Ru", 6.73, -10.1, 13.79], ["Ru", -2.7, -10.87, 7.43], ["Ru", 5.38, -7.77, -3.19], ["Ru", 6.74, -8.55, -1.07], ["Ru", 5.39, -7.77, 1.06], ["Ru", 6.73, -8.55, 3.2], ["Ru", 5.38, -7.77, 5.3], ["Ru", 6.73, -8.55, 7.43], ["Ru", 5.39, -7.77, 9.55], ["Ru", 6.72, -8.55, 11.67], ["Ru", 5.39, -7.77, 13.79], ["Ru", -4.05, -8.55, 7.43], ["Ru", 4.04, -5.44, -3.19], ["Ru", 4.03, -5.44, 1.07], ["Ru", 5.38, -6.22, 3.18], ["Ru", 4.04, -5.44, 5.31], ["Ru", 5.37, -6.22, 7.43], ["Ru", 4.04, -5.44, 9.55], ["Ru", 5.38, -6.22, 11.67], ["Ru", 9.42, -14.77, 5.31], ["Ru", 10.76, -15.55, 7.43], ["Ru", -2.69, -12.42, 5.3], ["Ru", 4.04, -3.88, -1.07], ["Ru", 2.69, -3.1, 1.06], ["Ru", 4.04, -3.89, 3.19], ["Ru", 2.69, -3.11, 5.3], ["Ru", 4.03, -3.89, 7.43], ["Ru", 8.08, -12.44, 1.07], ["Ru", 9.42, -13.21, 3.19], ["Ru", 1.34, -0.78, 1.06], ["Ru", 2.69, -1.56, 3.18], ["Ru", 6.74, -10.1, -3.2], ["Ru", 8.08, -10.9, -1.06], ["Ru", 0.0, -17.1, 1.06], ["Ru", 6.73, -8.54, -5.31], ["Ru", 10.76, -12.44, 5.31], ["Ru", 1.35, -13.21, -1.06], ["Ru", 10.77, -10.88, 3.18], ["Ru", 9.42, -10.1, 5.3], ["Ru", 10.75, -10.88, 7.43], ["Ru", 9.42, -10.1, 9.55], ["Ru", 0.0, -10.87, 3.19], ["Ru", 8.08, -7.77, -3.19], ["Ru", 8.07, -7.77, 1.06], ["Ru", 9.42, -8.55, 3.17], ["Ru", 8.07, -7.77, 5.31], ["Ru", 9.41, -8.56, 7.42], ["Ru", 8.07, -7.77, 9.55], ["Ru", -1.35, -8.55, 3.19], ["Ru", 1.35, -14.77, 5.3], ["Ru", 8.09, -6.21, -1.07], ["Ru", 6.73, -5.44, 1.07], ["Ru", 8.08, -6.22, 3.19], ["Ru", 6.73, -5.45, 5.3], ["Ru", 8.07, -6.22, 7.43], ["Ru", 6.74, -5.44, 9.55], ["Ru", 8.07, -6.22, 11.68], ["Ru", 12.11, -14.76, 5.31], ["Ru", 5.38, -3.11, 1.06], ["Ru", 5.38, -3.11, 5.3], ["Ru", 6.73, -3.89, 7.42], ["Ru", 10.77, -12.44, 1.06], ["Ru", 12.11, -13.22, 3.18], ["Ru", -1.35, -10.1, 9.55], ["Ru", 5.39, -1.55, 3.18], ["Ru", 9.42, -10.11, -3.18], ["Ru", 10.79, -10.88, -1.06], ["Ru", 12.12, -10.1, 5.31], ["Ru", 2.69, -10.89, -1.06], ["Ru", 10.78, -7.77, 1.06], ["Ru", 12.12, -8.55, 3.19], ["Ru", 10.77, -7.78, 5.31], ["Ru", 9.42, -5.44, 1.06], ["Ru", 10.77, -6.21, 3.19], ["Ru", 9.42, -5.44, 5.3], ["Ru", 9.42, -5.44, 9.55], ["Ru", 0.01, -6.22, 3.18], ["Ru", 2.7, -12.43, 9.55], ["Ru", 9.43, -3.89, 3.18], ["Ru", 8.08, -3.11, 5.31], ["Ru", 9.42, -3.88, 7.44], ["Ru", 8.07, -3.11, 9.55], ["Ru", 6.73, -0.77, 5.3], ["Ru", 8.07, -1.54, 7.43], ["Ru", 12.12, -10.09, 1.06], ["Ru", 13.47, -10.87, 3.17], ["Ru", 5.39, -17.09, 5.3], ["Ru", 12.12, -8.56, -1.06], ["Ru", 13.46, -7.77, 1.05], ["Ru", 4.04, -8.55, -5.32], ["Ru", 6.73, -14.76, 9.55], ["Ru", 13.46, -6.22, 3.17], ["Ru", 12.12, -5.43, 5.3], ["Ru", 2.68, -6.22, -1.06], ["Ru", 10.76, -3.11, 5.3], ["Ru", 1.35, -3.88, -1.07], ["Ru", 4.04, -10.1, 13.79], ["Ru", 10.77, -1.56, 7.42], ["Ru", 14.81, -10.1, 1.05], ["Ru", 5.38, -10.87, -5.3], ["Re", 0.0, -12.43, 5.3], ["Re", 5.39, -12.44, 1.07], ["Re", 5.39, -10.87, -1.07], ["Re", 4.04, -10.1, 9.55], ["Re", 5.38, -6.22, -1.07], ["Re", 9.42, -10.11, 1.07], ["Re", 9.42, -8.54, -1.07], ["Re", 2.69, -15.55, -1.06], ["Re", 6.73, -3.88, 3.19], ["Re", 1.36, -8.55, -1.06], ["Re", 10.77, -6.2, 7.42], ["Re", -1.35, -3.88, 3.18]]}, "run_times": ["relaxations with the learned potential PET-MAD, and not DFT, 4 runs (192 atoms): 36 to 51 s each on 4 vCPUs (AMD EPYC).", "PBEsol relaxation, in VASP, 4 runs (192 atoms): 1,174 to 2,680 s each on 32 vCPUs (AMD EPYC, Intel Xeon).", "r²SCAN single point with optical matrix elements, in VASP, 6 runs (192 atoms): 1,785 to 3,783 s each on 32 vCPUs (AMD EPYC, Intel Xeon).", "PBEsol single point with optical matrix elements, in VASP, 6 runs (192 atoms): 1,512 to 4,316 s each on 32 vCPUs (AMD EPYC).", "LDA single point with optical matrix elements, in VASP, 6 runs (192 atoms): 1,938 to 3,692 s each on 32 vCPUs (AMD EPYC, Intel Xeon)."]}